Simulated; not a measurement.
{"film": "amorphous In–Sn–Zn oxide (In:Sn:Zn = 1:1:1)", "defect": "one added H", "series": "Added H atoms in amorphous In–Sn–Zn oxide (In:Sn:Zn = 1:1:1), from site to site", "method": "Plane-wave PAW DFT in our DFT code, at the one k-point (¼, ¼, ¼) and at the film's own fixed lattice. r²SCAN found the structures, with the middle of a smooth cutoff at 330 eV in the searches and then at 540 eV. HSE06, DD-PBE0 and HISS are single points at those structures, at 510 eV. DD-PBE0 has 1/ε∞ = 0.256 of exact exchange, by the film's calculated ε∞, and HISS is a double range-separated hybrid. An even number of electrons was relaxed without spin, and then tested for a lower magnetic state in r²SCAN, but in the hybrids only at saddles with a narrow gap. \"HSE06, relaxed\" is no single point, but has each structure converged again in HSE06. At each charge DFT relaxed starting structures about the site, and for a full shell that stayed there a learned potential proposed more. The lowest form at the site was taken, which needn't be the lowest in the cell. Where hops were searched, it then settled, step by step, into any lower minimum that it reaches with its electrons kept, either over less than 0.2 eV or, if that minimum is no hop away, by a way no higher than its lowest hop. Values are for the settled form unless they say otherwise. H was searched throughout one sphere, of radius 3.5 Å about an O, so its forms lie at different places. At +1 it's a hydroxyl. At −1 it was searched as H⁻ on metal, and separately as a hydroxyl beside two electrons that metals trap within 4.2 Å of the H, and a level takes the lower of those in each method unless it says otherwise. That second search mostly began by drawing two metals together as the O between them made way, or by making room for a lone pair on any Sn, Sb or Ge. It had no learned potential, hops or settling, so how fast its form arises is unknown, and charge 0 wasn't started from it. A hop moves an O or H by over 1.5 Å to another site, or changes what an H is bonded to. It keeps any trapped electrons at every minimum and saddle on its way, and in r²SCAN has a barrier back of at least 0.15 eV. Its barrier is r²SCAN's highest saddle over the start, with no zero-point energy or correction for images. Where it has several, those within 0.1 eV of that one were tested too, and some lower ones, as where its prefactor is large. Its rate adds the waiting time over any of them that lengthens the wait by a quarter or more in some method. An untested one may still be the slowest. A rate is along that one way, and counts no time in any minimum but the start. A hop's end may fall further. A single hop may be undone, so these aren't the activation energies of diffusion. Climbing-image nudged elastic bands (NEBs) ran towards the likeliest neighbouring minima. A saddle was sought at each hump, and any that converged was relaxed down both sides, until saddles, or NEBs with no hump, joined the two ends, or a few rounds had run. The lowest hops found are given, with each sort of end in turn. Rates are from harmonic transition-state theory with quantum modes and no thermal expansion, times Skodje and Truhlar's tunnelling factor for a parabolic barrier. A prefactor is one saddle's rate divided by exp(−barrier/kT), so it includes the zero-point energy, which the barrier leaves out. Every method's rate has r²SCAN's prefactor, in which any other mode within 15 cm⁻¹ of zero counts as 15. The modes are the whole cell's, at the lower cutoff. Structures and charges are r²SCAN's. A metal counts as bonded to O and to H within 2.65 and 2.45 Å for In, 2.6 and 2.35 Å for Sn and 2.5 and 2.25 Å for Zn. A bond to O is broken or made if it passes that by 0.15 Å on both sides. Coordinates are in Å from the O, the vacant site, the H or the middle of two H.", "film's_making": "The film is modelled by 6 cubic and periodic cells of 150 atoms, with no surface and no hydrogen of their own. They're fully oxidised (In at +3, Sn at +4, Zn at +2), so no cation dopes them, and they have no carriers. A learned potential cooled each from a melt, at 30 K/ps from 1,900 to 700 K, at no pressure. Its cations began mixed at random, and cells so small can't show whether they would separate. 1 more of this film's cells was dropped for beginning to crystallise. r²SCAN relaxed the cells to zero pressure, though a cube keeps a shear stress, mostly of 1 to 2 GPa, and aged them: it put a vacancy (neutral, and +2) or a proton at each O, or a hydride beside each metal atom, relaxed, undid that and relaxed again, and kept forms that were over 0.04 eV lower with no O–O or metal–metal bond. A wider search can still find lower ones. A sputtered or ALD film isn't made so, and its structure may differ.", "known_errors": "A random sample of defects was repeated, across some tens of amorphous oxides of In or Sn with various other cations. At the same structures, 55 r²SCAN barriers differed in VASP by 0.04 eV (root mean square; 5% of their mean). Against the RPA at the same structures, 227 barriers differed by 14% of their mean in r²SCAN, 8% in HSE06, 7% in DD-PBE0 and 18% in HISS (root mean squares). On average r²SCAN's were 7% lower, and HISS's 7% higher. The following tests are of the same methods in amorphous In–Ga–Zn oxides, and not in this film. At 34 sites r²SCAN's search was repeated with twice the effort and another seed. Of their 50 lowest barriers, 37 stayed within 0.05 eV. The rest moved by a median of 24%, and three several-fold, mostly as the defect began in another form. At the full cutoff and with opposite finite differences, 12 hops' r²SCAN prefactors moved by 0.08 of a decade (root mean square; 20%), but the harmonic approximation itself wasn't tested. Converged again in cells eight times as large, in r²SCAN at the lower cutoff, 61 barriers moved by 0.10 eV (root mean square; 12% of their mean), and most where the defect rearranges the film widely. Nine more had saddles whose filled level lay over r²SCAN's conduction edge or within 0.3 eV of it, and at least four of those ionised. Even with their electrons kept at the defect, the nine fell by 25% on average (17% in HSE06 at those structures), and two by over 75%. ", "lab_check": "Nothing that this method gives for defects in this film has been checked against measurements. Against six measured amorphous oxides with Sn or Mg, HSE06's gaps were on average 31% too narrow, and HISS's and DD-PBE0's 12 and 15% off (root mean squares). What follows is of the same method in oxides of In, Ga and Zn alone. We found no measurement of single hops in a film, or of H⁻'s, so only H⁺'s long-range diffusion was tested. For H⁺ in crystalline In₂O₃, HSE06's diffusivity at 450 °C was 6 times the measured one, within our bar of 30 times, but its activation energy was 44% (0.21 eV) too high, which misses our bar of 25%. In amorphous InGaZnO₄, HSE06's diffusivity (a geometric mean of eight cells) was off from four measured ones by a factor of 12 (from the logarithms' root mean square), within the bar of 30, being about 12 times too low at 100 °C and 19 times too high at 400. Its activation energy was 54% (0.44 eV) over the slope through those four, which misses the bar of 25%, and the other methods' were 46 to 68% over. The search was widened after the first comparison, in which HSE06 had a factor of 14 and 61%. The four are from one study, by way of a later paper's figure, of films rich in H whose ratio we took to be 1:1:1, and don't lie on one line: deuterium's slope up to 200 °C is 0.89 eV, and H's from 300 °C is 1.29. In crystalline ZnO, where we set no bar as measured slopes disagree, HSE06's diffusivity at 300 °C was about 85 times two measured ones, which traps may lower. Models of films' anneals and transistors' drift that were built on like calculations have missed their tests against measurements.", "cell": {"atoms": "In20 Sn20 Zn20 O90", "side_Å": 12.37, "film's_density_g/cm³": 6.49}, "site": "cell 1, site 113, an O that was chosen at random, apart from its cell's others", "charges": [{"charge": "+1", "start": {"hydrogen_is": "a hydroxyl", "hydrogen": [{"nearest_O_Å": 0.984, "next_O_Å": 1.8, "between_those_O_Å": 2.73, "nearest_O's_metals": "Zn at 1.92 Å (4 O), Zn at 2.09 Å (5 O), In at 2.32 Å (6 O)", "Bader_charge_e": 0.61}]}, "search": "19 relaxations at neighbouring places, 42 NEBs and 48 saddles", "hops": [{"hop": "the proton moves to another O", "saddles_on_the_way": 3, "at_the_highest": "a rearrangement on the way", "H_moves_Å": [3.18], "film's_change": {"furthest_move": "Zn by 1.38 Å", "move_over_0.5_Å": "3 Zn and 1 O", "bonds_broken": "1 In–O and 5 Zn–O", "bonds_made": "1 In–O and 4 Zn–O"}, "saddle": {"its_unstable_mode_moves_most": "Zn", "hydrogen": [{"nearest_O_Å": 1.003, "next_O_Å": 1.57, "between_those_O_Å": 2.47, "nearest_O's_metals": "Zn at 1.93 Å (5 O), Zn at 2.03 Å (3 O), In at 2.41 Å (6 O)", "Bader_charge_e": 0.61}], "atoms_within_3.5_Å_of_the_moving_H_xyz": "H 0.00 0.00 0.00; O -0.73 -0.33 -0.60; O 0.48 1.14 0.97; Zn -1.29 -1.28 1.11; In -0.72 2.08 -0.58; Zn 0.34 -1.33 -1.85; O 2.19 -0.47 -1.12; In 2.55 1.42 0.10; O -2.45 0.03 1.79; O 0.60 -1.30 2.79; O 1.38 2.57 -1.18; O -0.64 -3.06 1.11; O 0.93 -3.05 -1.22; Sn 0.57 1.85 2.88", "imaginary_wavenumber_cm⁻¹": 67}, "end": {"hydrogen_is": "a hydroxyl", "hydrogen": [{"nearest_O_Å": 0.971, "next_O_Å": 2.06, "between_those_O_Å": 2.82, "nearest_O's_metals": "Sn at 2.15 Å (6 O), In at 2.33 Å (6 O), In at 2.46 Å (6 O)", "Bader_charge_e": 0.59}]}, "end_over_the_start_eV": {"r²SCAN": 0.59, "HSE06": 0.55, "DD-PBE0": 0.54, "HISS": 0.32, "HSE06, relaxed": 0.55}, "barrier's_range_across_methods": {"eV": 0.09, "percent_of_their_mean": 8}, "zero-point_change_eV": 0.04, "rates": {"100 °C": {"prefactor_THz": 0.84, "log10_of_the_rate_per_second": {"r²SCAN": -3.7, "HSE06": -3.6, "DD-PBE0": -3.6, "HISS": -2.5, "HSE06, relaxed": -3.6}, "range_in_decades": 1.2, "H's_rate_over_D's": 1.1}, "250 °C": {"prefactor_THz": 0.98, "log10_of_the_rate_per_second": {"r²SCAN": 0.8, "HSE06": 0.9, "DD-PBE0": 1.0, "HISS": 1.7, "HSE06, relaxed": 0.9}, "range_in_decades": 0.9, "H's_rate_over_D's": 1.1}, "400 °C": {"prefactor_THz": 1.0, "log10_of_the_rate_per_second": {"r²SCAN": 3.3, "HSE06": 3.4, "DD-PBE0": 3.4, "HISS": 4.0, "HSE06, relaxed": 3.4}, "range_in_decades": 0.7, "H's_rate_over_D's": 1.1}}}, {"hop": "the proton moves to another O", "saddles_on_the_way": 1, "H_moves_Å": [1.75], "film's_change": {"furthest_move": "In by 0.48 Å", "bonds_broken": "1 In–O"}, "saddle": {"its_unstable_mode_moves_most": "H", "hydrogen": [{"nearest_O_Å": 1.228, "next_O_Å": 1.35, "between_those_O_Å": 2.57, "nearest_O's_metals": "Zn at 2.01 Å (4 O), Sn at 2.22 Å (6 O), In at 2.28 Å (6 O)", "Bader_charge_e": 0.6}], "atoms_within_3.5_Å_of_the_moving_H_xyz": "H 0.00 0.00 0.00; O -0.21 -0.81 -0.90; O 0.42 0.90 0.91; Zn 2.07 0.26 0.28; Zn -2.19 -0.62 -0.69; O -2.02 -0.31 1.33; Zn -0.96 -1.61 2.16; O 2.30 0.80 -1.68; O -2.58 1.21 -1.06; In 1.10 -0.66 -2.76; O 2.59 -1.60 0.67; Zn 0.76 0.63 2.98; O -0.25 -3.11 0.82; Sn -0.10 -3.00 -1.25; O 0.93 -1.49 2.86; O 0.45 3.32 -0.92", "imaginary_wavenumber_cm⁻¹": 1347}, "end": {"hydrogen_is": "a hydroxyl", "hydrogen": [{"nearest_O_Å": 0.978, "next_O_Å": 2.24, "between_those_O_Å": 3.18, "nearest_O's_metals": "Zn at 2.02 Å (4 O), Sn at 2.18 Å (6 O), In at 2.29 Å (6 O)", "Bader_charge_e": 0.59}]}, "end_over_the_start_eV": {"r²SCAN": 0.81, "HSE06": 0.86, "DD-PBE0": 0.86, "HISS": 0.9, "HSE06, relaxed": 0.87}, "barrier_eV": {"HSE06": 1.35, "DD-PBE0": 1.36, "HISS": 1.5, "HSE06, relaxed": 1.36}, "barrier's_range_across_methods": {"eV": 0.26, "percent_of_their_mean": 19}, "zero-point_change_eV": -0.15, "rates": {"100 °C": {"prefactor_THz": 6600.0, "log10_of_the_rate_per_second": {"r²SCAN": -0.9, "HSE06": -2.4, "DD-PBE0": -2.6, "HISS": -4.4, "HSE06, relaxed": -2.6}, "range_in_decades": 3.5, "H's_rate_over_D's": 8.2}, "250 °C": {"prefactor_THz": 1000.0, "log10_of_the_rate_per_second": {"r²SCAN": 3.1, "HSE06": 2.0, "DD-PBE0": 1.9, "HISS": 0.6, "HSE06, relaxed": 1.9}, "range_in_decades": 2.5, "H's_rate_over_D's": 3.8}, "400 °C": {"prefactor_THz": 430.0, "log10_of_the_rate_per_second": {"r²SCAN": 5.4, "HSE06": 4.5, "DD-PBE0": 4.4, "HISS": 3.4, "HSE06, relaxed": 4.4}, "range_in_decades": 1.9, "H's_rate_over_D's": 2.7}}}, {"hop": "the proton moves to another O", "saddles_on_the_way": 4, "H_moves_Å": [2.73], "film's_change": {"furthest_move": "Zn by 1.50 Å", "move_over_0.5_Å": "3 Zn and 1 O", "bonds_broken": "1 In–O and 5 Zn–O", "bonds_made": "1 In–O and 4 Zn–O"}, "saddle": {"its_unstable_mode_moves_most": "H", "hydrogen": [{"nearest_O_Å": 1.218, "next_O_Å": 1.25, "between_those_O_Å": 2.46, "nearest_O's_metals": "Zn at 1.91 Å (4 O), Zn at 2.04 Å (4 O), In at 2.21 Å (6 O)", "Bader_charge_e": 0.61}], "imaginary_wavenumber_cm⁻¹": 870}, "end": {"hydrogen_is": "a hydroxyl", "hydrogen": [{"nearest_O_Å": 0.977, "next_O_Å": 2.09, "between_those_O_Å": 3.07, "nearest_O's_metals": "Zn at 2.04 Å (4 O), In at 2.31 Å (6 O), In at 2.36 Å (5 O)", "Bader_charge_e": 0.57}]}, "end_over_the_start_eV": {"r²SCAN": 1.08, "HSE06": 1.05, "DD-PBE0": 1.04, "HISS": 0.89, "HSE06, relaxed": 1.04}, "barrier_eV": {"HSE06": 1.27, "DD-PBE0": 1.26, "HISS": 1.13, "HSE06, relaxed": 1.27}, "barrier's_range_across_methods": {"eV": 0.18, "percent_of_their_mean": 15}, "zero-point_change_eV": -0.07, "other_saddles_that_slow_it": [{"over_r²SCAN's_highest_eV": {"r²SCAN": -0.13, "HSE06": -0.14, "DD-PBE0": -0.15, "HISS": -0.2}, "imaginary_wavenumber_cm⁻¹": 70, "zero-point_change_eV": 0.05, "prefactor_THz": {"100 °C": 1.9, "250 °C": 2.8, "400 °C": 3.3}}], "rates": {"100 °C": {"prefactor_THz": 250.0, "log10_of_the_rate_per_second": {"r²SCAN": -3.8, "HSE06": -3.1, "DD-PBE0": -3.0, "HISS": -1.0, "HSE06, relaxed": -3.1}, "range_in_decades": 2.9, "H's_rate_over_D's": 2.0}, "250 °C": {"prefactor_THz": 110.0, "log10_of_the_rate_per_second": {"r²SCAN": 0.9, "HSE06": 1.4, "DD-PBE0": 1.5, "HISS": 3.0, "HSE06, relaxed": 1.4}, "range_in_decades": 2.1, "H's_rate_over_D's": 1.6}, "400 °C": {"prefactor_THz": 69.0, "log10_of_the_rate_per_second": {"r²SCAN": 3.5, "HSE06": 3.9, "DD-PBE0": 4.0, "HISS": 5.2, "HSE06, relaxed": 3.9}, "range_in_decades": 1.6, "H's_rate_over_D's": 1.4}}, "notes": ["Its rates, and H's over D's (in r²SCAN), count the other saddle given too, while the barrier and the prefactor beside them are those of r²SCAN's highest alone. A height over it is from single points at both saddles, as the search left them, with spin tested only at a narrow gap. Relaxed HSE06 takes HSE06's."]}]}, {"charge": "−1", "start": {"hydrogen_is": "H on metal", "hydrogen": [{"nearest_O_Å": 2.357, "its_metals": "Zn at 1.71 Å (3 O), Zn at 1.72 Å (4 O), In at 2.07 Å (5 O)", "Bader_charge_e": -0.45}]}, "search": "22 relaxations at neighbouring places, 14 NEBs and 16 saddles", "ionising": "It can give electrons to the conduction band, as it becomes a hydroxyl. In r²SCAN the lowest such way found has its top 0.99 eV over the start. That is only an upper bound, and has no rate, since the band lies well over its true edge at this k-point.", "hops": [{"hop": "H moves among the metals", "saddles_on_the_way": 2, "at_the_highest": "a rearrangement on the way", "H_moves_Å": [2.11], "film's_change": {"furthest_move": "O by 1.20 Å", "move_over_0.5_Å": "9 O, 2 In and 1 Zn", "bonds_broken": "5 In–O and 1 Zn–O", "bonds_made": "7 In–O, 2 Sn–O and 3 Zn–O"}, "saddle": {"its_unstable_mode_moves_most": "O", "hydrogen": [{"nearest_O_Å": 2.303, "its_metals": "Zn at 1.57 Å (3 O), Zn at 1.68 Å (3 O)", "Bader_charge_e": -0.35}], "moving_O's_metals": "Zn at 1.95 Å (3 O), In at 2.00 Å (6 O), In at 2.05 Å (6 O)", "imaginary_wavenumber_cm⁻¹": 101}, "end": {"hydrogen_is": "H on metal", "hydrogen": [{"nearest_O_Å": 2.147, "its_metals": "Zn at 1.57 Å (3 O), Zn at 1.73 Å (3 O)", "Bader_charge_e": -0.38}]}, "end_over_the_start_eV": {"r²SCAN": 0.1, "HSE06": 0.4, "DD-PBE0": 0.41, "HISS": 0.84, "HSE06, relaxed": 0.39}, "barrier_eV": {"HSE06": 0.72, "DD-PBE0": 0.74, "HISS": 1.13, "HSE06, relaxed": 0.72}, "barrier's_range_across_methods": {"eV": 0.7, "percent_of_their_mean": 93}, "zero-point_change_eV": -0.07, "rates": {"100 °C": {"prefactor_THz": 360.0, "log10_of_the_rate_per_second": {"r²SCAN": 8.7, "HSE06": 4.8, "DD-PBE0": 4.6, "HISS": -0.7, "HSE06, relaxed": 4.8}, "range_in_decades": 9.4, "H's_rate_over_D's": 0.8}, "250 °C": {"prefactor_THz": 320.0, "log10_of_the_rate_per_second": {"r²SCAN": 10.3, "HSE06": 7.5, "DD-PBE0": 7.4, "HISS": 3.6, "HSE06, relaxed": 7.6}, "range_in_decades": 6.7, "H's_rate_over_D's": 0.9}, "400 °C": {"prefactor_THz": 310.0, "log10_of_the_rate_per_second": {"r²SCAN": 11.2, "HSE06": 9.1, "DD-PBE0": 9.0, "HISS": 6.0, "HSE06, relaxed": 9.1}, "range_in_decades": 5.2, "H's_rate_over_D's": 0.9}}}, {"hop": "H moves among the metals", "saddles_on_the_way": 1, "H_moves_Å": [2.68], "film's_change": {"furthest_move": "O by 1.31 Å", "move_over_0.5_Å": "3 O", "bonds_broken": "2 In–O", "bonds_made": "4 In–O, 1 Sn–O and 1 Zn–O"}, "saddle": {"its_unstable_mode_moves_most": "H", "hydrogen": [{"nearest_O_Å": 2.002, "its_metals": "Zn at 1.57 Å (3 O), Zn at 1.75 Å (4 O)", "Bader_charge_e": -0.41}], "imaginary_wavenumber_cm⁻¹": 61}, "end": {"hydrogen_is": "H on metal", "hydrogen": [{"nearest_O_Å": 2.23, "its_metals": "In at 1.82 Å (5 O), Zn at 1.85 Å (4 O), In at 2.27 Å (5 O)", "Bader_charge_e": -0.45}]}, "end_over_the_start_eV": {"r²SCAN": 0.69, "HSE06": 0.91, "DD-PBE0": 0.93, "HISS": 1.35}, "barrier_eV": {"HSE06": 1.26, "DD-PBE0": 1.28, "HISS": 1.76, "HSE06, relaxed": 1.26}, "barrier's_range_across_methods": {"eV": 0.75, "percent_of_their_mean": 57}, "zero-point_change_eV": -0.13, "rates": {"100 °C": {"prefactor_THz": 2100.0, "log10_of_the_rate_per_second": {"r²SCAN": 1.7, "HSE06": -1.7, "DD-PBE0": -2.0, "HISS": -8.5, "HSE06, relaxed": -1.7}, "range_in_decades": 10.2, "H's_rate_over_D's": 1.0}, "250 °C": {"prefactor_THz": 1300.0, "log10_of_the_rate_per_second": {"r²SCAN": 5.4, "HSE06": 3.0, "DD-PBE0": 2.8, "HISS": -1.8, "HSE06, relaxed": 3.0}, "range_in_decades": 7.3, "H's_rate_over_D's": 1.0}, "400 °C": {"prefactor_THz": 1100.0, "log10_of_the_rate_per_second": {"r²SCAN": 7.5, "HSE06": 5.6, "DD-PBE0": 5.4, "HISS": 1.9, "HSE06, relaxed": 5.6}, "range_in_decades": 5.7, "H's_rate_over_D's": 1.0}}, "notes": ["At the end, relaxing in HSE06 led to another structure, with a move of 0.9 Å, so that has no value.", "Its prefactor is unusually large, as the modes are much softer at the saddle. The harmonic rate may be too high."]}]}], "note_on_the_runs": "A run of rough relaxations has up to four, with the time of all and the steps of the longest.", "run_times": ["rough r²SCAN relaxations of a search, in our DFT code, 11 runs (151 atoms): 272 to 1,924 s each on 4 vCPUs (AMD EPYC, Intel Xeon).", "rough r²SCAN bands, with their saddles and descents, in our DFT code, 56 runs (151 atoms): 290 to 12,299 s each on 4 vCPUs (AMD EPYC, Intel Xeon).", "r²SCAN saddle search and single point, in our DFT code, 6 runs (151 atoms): 181 to 556 s each on 8 vCPUs (AMD EPYC, Intel Xeon).", "single points in HSE06, DD-PBE0, HISS, with the search for lower states, in our DFT code, 10 runs (151 atoms): 39 to 100 s each on one H100.", "HSE06 saddle search and single point, in our DFT code, 5 runs (151 atoms): 28 to 48 s each on one H100.", "r²SCAN relaxation and single point, in our DFT code, 5 runs (151 atoms): 136 to 696 s each on 8 vCPUs (AMD EPYC, Intel Xeon).", "HSE06 relaxation and single point, in our DFT code, 5 runs (151 atoms): 23 to 39 s each on one H100.", "the whole cell's rough r²SCAN force constants, by finite differences, in our DFT code, 10 runs (151 atoms): 146 to 196 s each on one H100.", "single points in r²SCAN, HSE06, DD-PBE0, HISS, with the search for lower states, in our DFT code, 6 runs (151 atoms): 38 to 59 s each on one H100."]}